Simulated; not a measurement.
{"formula": "Lu4MnS7", "space_group": "Cm", "property": "relaxed structure and formation energy", "method": {"name": "r²SCAN", "program": "dft", "known_error": "On compounds other than oxides and halides in our tests, it missed measured formation enthalpies by 0.06 eV per atom and volumes by 1.6% on average. Its competing phases and elements may have used any of our builds. Put on one zero, their energies agreed within 0.13 meV per atom in nine of ten, but about one magnetic run in fifty ended in another state."}, "notes": ["A learned potential took the relaxation's first steps, and DFT finished it. No distortion of lower symmetry was looked for, except any that an order of spins or orbitals brings, so the crystal may be unstable against one.", "The hull is built from a list of measured and predicted phases of these elements, in the same method. Most of those were relaxed by a learned potential and then loosely by DFT, which in a few left the potential's cell as it was.", "In our tests the cohesive energies of 22 transition metals missed by 0.4 eV per atom on average, and a compound carries its elements' errors in proportion.", "A label such as Lu1 counts that element's sites, in the structure's order.", "Our list of phases has no other structure of this formula, so none was compared.", "The relaxed crystal is itself among the listed phases, one from the Materials Project.", "Its gap is called direct or indirect in the zone of the magnetic cell, which is twice as large as the crystal's primitive cell and folds its bands.", "r²SCAN can choose the wrong magnetic order, or give one to a crystal that really has none."], "caution": "Some of these results are doubtful; see the notes after them.", "values": {"formation_energy_eV_per_atom": -2.079, "energy_above_hull_meV_per_atom": 48, "cohesive_energy_eV_per_atom": 5.51, "band_gap_eV": 1.21, "gap_is_direct": false, "least_direct_gap_eV": 1.28, "density_g_per_cm3": 6.5, "volume_Å3_per_atom": 20.84, "magnetic_order": "antiferromagnetic", "kind_of_order_is_decided_in_this_method": true, "net_moment_μB_per_formula_unit": 0.0, "dimensions_of_bonding": 3, "is_polar": true, "nearest_neighbours_Å": {"Mn–S": 2.53, "Lu–S": 2.6}, "neighbours": {"Lu1 and Lu2": "6 S at 2.60 to 2.70 Å [LuS₆ octahedron, angles 83 to 96°]", "Lu3 and Lu4": "8 S (7 at 2.65 to 3.00 and 1 at 3.62 Å) [1 more S at 4.28 to 4.29 Å]", "Mn": "6 S at 2.53 to 2.67 Å [MnS₆ octahedron, angles 88 to 95°]", "S1": "1 Mn at 2.53 Å and 3 Lu (1 at 2.60 and 2 at 2.65 Å)", "S2": "2 Mn at 2.62 Å and 3 Lu (1 at 2.66 and 2 at 2.81 Å)", "S3 and S5": "5 Lu at 2.66 to 3.00 Å", "S4": "2 Mn at 2.58 Å and 4 Lu (2 at 2.60 and 2 at 3.62 Å)", "S6": "1 Mn at 2.67 Å and 4 Lu (2 at 2.70 and 2 at 2.84 Å)", "S7": "4 Lu (1 at 2.64, 2 at 2.65 and 1 at 2.67 Å)"}, "shortest_distances_of_other_pairs_Å": {"Lu–Mn": 3.62, "Lu–Lu": 3.71, "Mn–Mn": 3.71}, "lowest_mixture_of_other_formulas": [{"formula": "Lu2MnS4", "space_group": "Fd-3m", "share_of_atoms": 0.583, "formation_energy_eV_per_atom": -1.985, "structure_is_from": "the Materials Project"}, {"formula": "Lu2S3", "space_group": "Fddd", "share_of_atoms": 0.417, "formation_energy_eV_per_atom": -2.325, "structure_is_by_analogy": true}], "energy_above_that_mixture_meV_per_atom": 48}, "structure": {"cell": {"a": 12.327, "b": 3.714, "c": 11.298, "beta": 104.73}, "sites": [["Lu", "2a", 0, 0, 0], ["Lu", "2a", 0.1133, 0, 0.4351], ["Lu", "2a", 0.3057, 0, 0.2022], ["Lu", "2a", 0.6942, 0, 0.8029], ["Mn", "2a", 0.8856, 0, 0.5839], ["S", "2a", 0.0367, 0, 0.7832], ["S", "2a", 0.2638, 0, 0.6509], ["S", "2a", 0.3402, 0, 0.9537], ["S", "2a", 0.4953, 0, 0.5052], ["S", "2a", 0.6593, 0, 0.0562], ["S", "2a", 0.742, 0, 0.3627], ["S", "2a", 0.9619, 0, 0.2192]], "relaxed_in": "r²SCAN", "before_relaxation": {"source": "a calculated one from the Materials Project", "space_group": "Cm", "cell": {"a": 12.342, "b": 3.723, "c": 11.318, "beta": 104.61}, "sites": [["Lu", "2a", 0, 0, 0], ["Lu", "2a", 0.1146, 0, 0.4337], ["Lu", "2a", 0.3062, 0, 0.2001], ["Lu", "2a", 0.693, 0, 0.8028], ["Mn", "2a", 0.8859, 0, 0.5824], ["S", "2a", 0.0353, 0, 0.7824], ["S", "2a", 0.2631, 0, 0.6497], ["S", "2a", 0.3399, 0, 0.953], ["S", "2a", 0.4959, 0, 0.5047], ["S", "2a", 0.6599, 0, 0.0552], ["S", "2a", 0.7437, 0, 0.3607], ["S", "2a", 0.9623, 0, 0.2187]]}}, "notes_on_the_results": {"notes": ["Through its 6 to 8 S, each Lu shares faces with 0 to 2 Lu, edges with 7 to 8 Lu and 0 to 3 Mn, and corners with 3 to 5 Lu and 0 to 2 Mn. Through its 6 S, Mn shares edges with 8 Lu and 2 Mn, and corners with 5 Lu.", "The formation energy is relative to hcp Lu (ferromagnetic in r²SCAN, unlike the real metal; the moments lower that metal by about 25 meV per Lu atom), antiferromagnetic δ-Mn (lower in r²SCAN than its usual form) and orthorhombic S₈.", "Without a U, the gap in r²SCAN of a compound with moments on an open d shell can be several times too narrow."]}, "run_times": {"relaxation_and_ground_state": ["r²SCAN single point, 13 runs (spin-polarised): from 22 s (12 atoms, 80 k-points, light settings) to 4.8 min (24 atoms, 80 k-points) on 4 vCPUs, summing to 15 min.", "r²SCAN single point (48 atoms, 32 k-points, spin-polarised, light settings): 5 s on one H100 GPU.", "r²SCAN relaxation (12 atoms, 80 k-points, spin-polarised, 5 steps): 44 s on 4 vCPUs (AMD EPYC).", "r²SCAN single point with band energies, 3 runs (24 atoms, 80 k-points, spin-polarised): from 85 s (bands at 45 k-points) to 2.2 min (bands at 113 k-points) on 16 vCPUs, summing to 5.6 min.", "Together these used 2.6 vCPU-hours and 5 s of an H100."]}}